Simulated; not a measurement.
{"formula": "AlPSe", "space_group": "C2/m", "property": "effective masses", "method": {"name": "r²SCAN+rVV10 without spin–orbit coupling or phonons, as the bare bands' conductivity masses, averaged over each edge's carriers at 300 K", "program": "The DFT code and BoltzTraP2 26.3.1"}, "notes": ["The layers lie in the bc plane.", "A carrier's mass is the harmonic mean over directions.", "The distance to the next band is the least at one k-point, among the states within 0.1 eV of the edge.", "Coordinates of k are in the reciprocal axes of the conventional cell."], "caution": "Some of these results are doubtful; see the notes after them.", "structure": {"cell": {"a": 12.816, "b": 3.6, "c": 6.91, "beta": 116.73}, "sites": [["Al", "4i", 0.1963, 0, 0.1158], ["P", "4i", 0.1844, 0, 0.442], ["Se", "4i", 0.3935, 0, 0.1376]], "relaxed_in": "r²SCAN+rVV10", "starting_structure": "a calculated one from the Alexandria database"}, "values": {"electron_mass_mₑ": 0.31, "electron_masses_by_direction_mₑ": {"along b": 0.12, "at 20° from [101]": 1.0, "at 16° from [10−1]": 1.6}, "electron_mass_within_layers_mₑ": 0.23, "electron_density_of_states_mass_mₑ": 0.86, "effective_density_of_conduction_states_at_300_K_per_cm3": 2e+19, "conduction_bottom_at": "near k = (0.55, 0, 0.05)", "distance_to_the_next_conduction_band_eV": 1.22, "hole_mass_mₑ": 0.96, "hole_masses_by_direction_mₑ": {"at 7° from the normal to the ab plane": 0.69, "along b": 0.75, "at 7° from a": 2.9}, "hole_mass_within_layers_mₑ": 0.75, "hole_density_of_states_mass_mₑ": 1.6, "effective_density_of_valence_states_at_300_K_per_cm3": 5.3e+19, "valence_top_at": "near k = (0.31, 0, −0.04)", "distance_to_the_next_valence_band_eV": 1.0}, "ground_state": {"method": "r²SCAN+rVV10", "program": "dft", "energy_above_hull_meV_per_atom": 131, "magnetic_order": "none"}, "notes_on_the_results": {"notes": ["The gap of these bands, 0.81 eV, is well under HSE06's with spin–orbit coupling, 1.38, so a light band's mass is probably too light.", "The remaining notes are on the crystal's structure and ground state.", "At its size, the gap in r²SCAN+rVV10 is typically 20 to 40% too narrow, by our tests, and can be under half the real one."], "on_the_method": {"known_error": "These bands' gap is far from HSE06's, which our tests don't cover, and a light band's mass can then be off by a factor of two or more."}}, "run_times": {"this_property": ["r²SCAN+rVV10 single point with band energies, 5 runs (6 atoms, 200 k-points): from 4 s (bands at 112 k-points) to 9 s (bands at 320 k-points) on 16 vCPUs (AMD EPYC), summing to 31 s.", "r²SCAN+rVV10 single point with band energies (6 atoms, 200 k-points, bands at 2 k-points): 4 s on 4 vCPUs (AMD EPYC).", "BoltzTraP2, band interpolation and Boltzmann transport (6 atoms, 2 bands, 599 irreducible k-points): 7 s on 4 vCPUs (Intel Xeon).", "Together these used 9.0 vCPU-minutes."]}}